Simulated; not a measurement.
{"material": "amorphous SiO₂/largely crystalline HfO₂ with an oxide layer of 75% Ti and 25% Pm", "family": "dipole layers between amorphous silica and largely crystalline hafnia", "design": {"dopant": "Ti", "codopant": "Pm", "share": 25}, "added_cations_1e14_per_cm2": {"Pm": 1.81, "Ti": 5.44}, "method": "Learned potentials made this structure. NEP89 quenched the two films, and PET-MAD relaxed them, and then, with every mass set to 25 u, melted the middle of the stack at 5000 K, held it at 3200 K for 4.5 ps, cooled it to 1400 K in 9 ps and then to 100 K, and relaxed it. r²SCAN in our DFT code at 500 eV (PAW, Γ point, dipole correction) then relaxed it for up to 12 steps, towards 0.12 eV/Å. Atoms tagged 0 stayed where the potentials put them, and those tagged 2 moved as one body. The undoped stacks' and crystalline oxides' values were calculated beforehand in our DFT code, with the same PAW files. A threshold shift is the vacuum step of a blank, which is the same stack with a layer of HfO₂, less this stack's. The learned potential is poor for open 4f shells, so it melted La in place of Pm, and only the DFT relaxation tells the two apart. There Pm is trivalent, with its 4f electrons held in the core, so their levels are left out of the gap.", "check_against_measurements": "This method missed its check: for six elements, differences between mean shifts were 0.32 V off, where 0.25 was allowed and predicting no change gives 0.44. That supports a large change's direction, and not its size. The other quantities are unchecked. No measured shift was compared for Pm. Measured with Ti alone, in other stacks: about +0.25 V for 1 nm of its oxide (Maeng et al., Applied Physics Letters 96, 082905, 2010).", "limits": "There is no silicon channel, gate metal or fixed charge, and the layer was put at the interface by hand. The potentials have no explicit long-range electrostatics. PET-MAD's energies favour large dipoles more than r²SCAN's do, so it probably exaggerates differences between layers. The slab's free faces can set its gap. The melt's height is fixed by an assumed volume for each oxide, which the added thickness mostly repeats.", "note": "This is one small glass. Its step scatters from glass to glass by 0.6 to 1.2 V, depending on the layer, so only the mean of many is a prediction. A state's shares are as our DFT code divides it among the atoms, and another division would give other shares.", "caution": "Some of these results are doubtful; see the notes after them.", "zero_of_the_shifts": "The blank only adds HfO₂ to HfO₂, which should shift nothing, yet its vacuum step lies 0.26 ± 0.05 V from that of the stack with no layer, for an unknown cause. So the zero of these shifts is unsure by about that much, and those from the blank were mostly more negative than the measured ones. This layer's mean shift is negative from the blank and positive from the stack with no layer, so the calculation doesn't show which way it moves a threshold.", "threshold_shift_of_all_cells_V": {"mean": -0.133, "standard_error": 0.073, "cells": 127, "mean_from_the_stack_with_no_layer": 0.135}, "r2SCAN": {"vacuum_step_hafnia_less_silica_eV": 0.344, "slab_gap_eV": 2.168, "highest_filled_state_shares": {"O": 0.94, "Si": 0.0, "Hf": 0.05, "Ti": 0.0, "Pm": 0.0}, "lowest_empty_state_shares": {"O": 0.19, "Si": 0.01, "Hf": 0.01, "Ti": 0.79, "Pm": 0.0}, "threshold_shift_V": -0.798, "largest_force_left_eV_per_angstrom": 0.116, "dopants": {"Pm": {"effective_coordination_number": 4.8, "oxygen_bond_angstrom": 2.339, "share_of_its_oxygens_on_Si": 0.1, "share_of_its_oxygens_on_Hf": 0.8}, "Ti": {"effective_coordination_number": 4.52, "oxygen_bond_angstrom": 1.878, "share_of_its_oxygens_on_Si": 0.38, "share_of_its_oxygens_on_Hf": 0.5}}, "Si_O_Si_bridges": 43, "oxygens_on_one_Si": 10, "O_O_bonds": 0}, "structure_from_the_learned_potentials": {"cell_angstrom": [10.5, 10.5, 29.0], "elements": "O O Si Si Si O O O Si O O Si O O Si O Si O Si Si O O O O O Si O Si O O O O Si O Si Si O O Si O O O O Si O O O O O O Si O O Si O O O O O O Si O Si O Si Si O O O Si Si O O O O O O O Hf O O Hf O Hf O Hf Hf O Hf O Hf Hf O O Hf O O O Hf O O O O O O Hf O O Hf O O Hf O O Hf O Hf O Hf O Hf Hf Hf O Hf O Hf O O O Hf O O O O O O O O O Hf O O Hf O Ti Ti O Ti O O O O O Ti Ti Pm Ti O O O O O Pm O O O", "tags": "11100011100110011011101000011110000000100010011110101111001111101011100022111121112122111221121122212221122111211111211112212211121212112211111211111111111111111111111", "positions_angstrom": [[8.607, 4.172, 13.453], [9.534, 0.265, 10.833], [0.484, 6.187, 10.959], [5.177, 0.056, 6.791], [10.236, 8.836, 7.177], [8.065, 0.122, 8.49], [10.017, 7.211, 14.024], [3.722, 0.736, 10.143], [6.341, 2.99, 11.28], [1.141, 4.42, 7.571], [4.697, 5.555, 5.611], [2.29, 1.173, 13.225], [9.496, 8.228, 19.775], [2.021, 5.082, 5.206], [1.091, 3.98, 6.004], [3.526, 7.982, 11.744], [7.177, 7.466, 13.311], [6.965, 6.523, 6.754], [8.958, 9.886, 9.599], [4.654, 4.001, 9.111], [1.18, 6.25, 9.49], [5.476, 10.496, 8.354], [8.138, 6.622, 9.214], [4.266, 1.364, 6.392], [8.49, 2.088, 6.761], [3.159, 6.142, 5.736], [2.283, 10.496, 5.421], [5.096, 1.149, 9.42], [0.777, 0.693, 12.76], [1.189, 1.642, 10.243], [5.594, 7.914, 13.251], [9.384, 10.019, 6.381], [2.674, 8.983, 5.934], [4.204, 9.258, 6.512], [2.622, 1.268, 6.404], [8.585, 3.684, 6.418], [8.774, 4.814, 7.598], [2.877, 6.382, 7.324], [2.229, 0.597, 9.563], [6.706, 0.15, 6.185], [2.934, 7.616, 5.052], [1.292, 8.655, 6.766], [1.238, 8.668, 12.829], [8.154, 0.487, 6.912], [1.854, 2.555, 5.826], [7.943, 8.878, 10.348], [3.178, 4.624, 9.219], [7.784, 3.623, 10.935], [5.267, 4.01, 10.604], [9.471, 7.399, 6.984], [9.029, 3.934, 11.908], [7.084, 4.106, 5.827], [7.523, 6.716, 11.885], [0.102, 1.324, 11.393], [6.206, 1.526, 10.526], [4.199, 5.521, 12.801], [10.009, 3.853, 5.571], [5.543, 4.683, 7.974], [8.054, 8.842, 13.266], [9.949, 7.465, 11.062], [8.362, 7.345, 10.631], [1.887, 9.655, 10.351], [2.444, 9.184, 11.82], [2.164, 1.002, 7.964], [4.185, 7.126, 12.976], [2.068, 5.464, 8.387], [1.293, 2.913, 16.508], [4.665, 2.475, 8.619], [9.942, 4.97, 11.095], [8.352, 6.4, 7.617], [6.032, 5.204, 6.501], [10.206, 9.215, 8.758], [9.386, 3.35, 22.303], [1.88, 10.21, 21.684], [0.549, 0.704, 19.371], [9.651, 7.069, 17.349], [7.245, 1.668, 17.721], [9.376, 10.015, 17.553], [3.323, 8.611, 22.133], [7.117, 9.614, 19.569], [8.088, 4.888, 17.57], [9.262, 10.181, 19.528], [9.964, 8.694, 23.948], [5.966, 3.605, 21.248], [1.911, 1.615, 23.609], [3.092, 1.574, 21.946], [5.707, 8.833, 18.116], [7.77, 4.464, 20.311], [6.63, 5.743, 16.344], [4.14, 3.392, 22.099], [8.697, 1.431, 22.098], [2.309, 10.116, 19.326], [6.67, 9.696, 16.532], [6.821, 4.766, 22.843], [5.932, 10.349, 21.127], [6.588, 3.945, 15.483], [9.777, 7.044, 22.062], [7.223, 7.757, 23.874], [5.948, 6.63, 22.922], [4.22, 8.956, 16.581], [9.891, 10.185, 21.808], [1.515, 3.566, 21.809], [1.992, 8.662, 23.763], [6.927, 2.25, 22.314], [2.702, 8.341, 20.232], [0.637, 6.937, 23.523], [1.734, 6.826, 21.824], [5.48, 1.7, 20.388], [8.444, 6.588, 19.211], [3.261, 3.416, 18.043], [1.903, 5.041, 23.832], [4.137, 5.307, 18.917], [9.998, 3.18, 18.29], [4.355, 7.301, 18.508], [8.138, 0.617, 16.275], [7.278, 6.659, 14.706], [8.73, 5.254, 22.064], [3.616, 3.651, 14.907], [1.361, 2.451, 18.549], [9.817, 9.684, 15.181], [1.263, 6.805, 19.641], [3.034, 5.187, 22.124], [0.523, 3.399, 23.503], [3.293, 7.363, 14.33], [8.393, 8.553, 22.469], [9.906, 1.434, 23.791], [3.232, 7.233, 16.619], [10.11, 5.661, 19.852], [1.354, 7.759, 15.741], [7.39, 10.347, 22.467], [4.586, 1.884, 18.573], [9.927, 5.224, 23.844], [8.556, 1.55, 20.084], [5.407, 8.402, 21.686], [7.528, 6.919, 21.272], [4.917, 5.514, 20.923], [3.952, 6.777, 23.184], [4.318, 0.034, 22.371], [1.495, 5.141, 14.51], [2.524, 5.233, 20.097], [8.075, 3.153, 18.749], [5.614, 3.742, 18.982], [4.712, 1.607, 16.542], [0.698, 10.284, 23.397], [4.656, 5.748, 16.584], [1.322, 6.928, 13.963], [10.489, 8.519, 16.85], [3.202, 10.434, 12.615], [9.861, 8.963, 13.575], [6.888, 7.133, 17.94], [9.922, 2.607, 11.976], [2.698, 1.059, 14.779], [2.509, 0.959, 17.66], [8.905, 2.428, 15.539], [7.39, 2.903, 14.34], [2.894, 4.355, 13.471], [5.034, 10.332, 14.898], [3.054, 2.376, 16.113], [2.852, 1.697, 19.962], [4.482, 10.211, 19.159], [6.189, 2.823, 12.858], [6.983, 1.038, 14.644], [2.503, 2.695, 12.692], [10.084, 4.359, 16.049], [1.538, 6.087, 12.178], [1.268, 8.694, 18.213], [2.127, 6.114, 17.892]]}, "structure_after_r2SCAN": {"cell_angstrom": [10.5, 10.5, 29.0], "elements": "O O Si Si Si O O O Si O O Si O O Si O Si O Si Si O O O O O Si O Si O O O O Si O Si Si O O Si O O O O Si O O O O O O Si O O Si O O O O O O Si O Si O Si Si O O O Si Si O O O O O O O Hf O O Hf O Hf O Hf Hf O Hf O Hf Hf O O Hf O O O Hf O O O O O O Hf O O Hf O O Hf O O Hf O Hf O Hf O Hf Hf Hf O Hf O Hf O O O Hf O O O O O O O O O Hf O O Hf O Ti Ti O Ti O O O O O Ti Ti Pm Ti O O O O O Pm O O O", "tags": "11100011100110011011101000011110000000100010011110101111001111101011100022111121112122111221121122212221122111211111211112212211121212112211111211111111111111111111111", "positions_angstrom": [[8.675, 4.314, 13.32], [9.594, 0.193, 10.858], [0.526, 6.188, 10.913], [5.177, 0.056, 6.791], [10.236, 8.836, 7.177], [8.065, 0.122, 8.49], [10.076, 7.291, 13.958], [3.732, 0.837, 10.14], [6.388, 3.045, 11.214], [1.141, 4.42, 7.571], [4.697, 5.555, 5.611], [2.406, 1.253, 13.129], [9.728, 8.462, 19.628], [2.021, 5.082, 5.206], [1.091, 3.98, 6.004], [3.594, 8.036, 11.62], [7.214, 7.542, 13.228], [6.965, 6.523, 6.754], [8.966, 9.883, 9.6], [4.645, 3.999, 9.094], [1.203, 6.313, 9.44], [5.476, 10.496, 8.354], [8.123, 6.609, 9.198], [4.266, 1.364, 6.392], [8.49, 2.088, 6.761], [3.159, 6.142, 5.736], [2.283, 10.496, 5.421], [5.118, 1.177, 9.406], [0.874, 0.776, 12.733], [1.171, 1.673, 10.213], [5.639, 7.994, 13.164], [9.384, 10.019, 6.381], [2.674, 8.983, 5.934], [4.204, 9.258, 6.512], [2.622, 1.268, 6.404], [8.585, 3.684, 6.418], [8.774, 4.814, 7.598], [2.877, 6.382, 7.324], [2.246, 0.649, 9.557], [6.706, 0.15, 6.185], [2.934, 7.616, 5.052], [1.292, 8.655, 6.766], [1.285, 8.704, 12.713], [8.154, 0.487, 6.912], [1.854, 2.555, 5.826], [7.941, 8.87, 10.31], [3.162, 4.603, 9.208], [7.808, 3.708, 10.814], [5.264, 4.02, 10.57], [9.471, 7.399, 6.984], [9.065, 3.963, 11.796], [7.084, 4.106, 5.827], [7.52, 6.718, 11.839], [0.117, 1.328, 11.386], [6.249, 1.564, 10.486], [4.28, 5.589, 12.625], [10.009, 3.853, 5.571], [5.543, 4.683, 7.974], [8.104, 8.9, 13.141], [9.943, 7.418, 11.034], [8.361, 7.342, 10.601], [1.941, 9.69, 10.279], [2.505, 9.222, 11.746], [2.164, 1.002, 7.964], [4.254, 7.181, 12.85], [2.068, 5.464, 8.387], [1.482, 3.088, 16.368], [4.699, 2.484, 8.571], [10.083, 4.885, 10.965], [8.352, 6.4, 7.617], [6.032, 5.204, 6.501], [10.206, 9.215, 8.758], [9.618, 3.588, 22.119], [2.112, 10.449, 21.5], [0.76, 0.92, 19.185], [9.801, 7.318, 17.231], [7.404, 1.863, 17.563], [9.586, 10.253, 17.393], [3.555, 8.849, 21.949], [7.33, 9.818, 19.383], [8.337, 5.04, 17.339], [9.476, 10.408, 19.367], [10.197, 8.932, 23.764], [6.202, 3.834, 21.088], [2.143, 1.854, 23.425], [3.324, 1.812, 21.762], [5.885, 9.002, 17.959], [7.996, 4.698, 20.122], [6.778, 5.845, 16.249], [4.372, 3.631, 21.915], [8.929, 1.669, 21.914], [2.538, 10.338, 19.146], [6.835, 9.849, 16.369], [7.053, 5.005, 22.659], [6.164, 10.58, 20.954], [6.696, 4.039, 15.403], [10.009, 7.282, 21.878], [7.455, 7.995, 23.69], [6.18, 6.869, 22.738], [4.398, 9.114, 16.39], [10.123, 10.424, 21.624], [1.748, 3.804, 21.625], [2.224, 8.9, 23.579], [7.162, 2.489, 22.144], [2.919, 8.578, 20.049], [0.869, 7.175, 23.339], [1.966, 7.064, 21.64], [5.676, 1.931, 20.229], [8.66, 6.829, 19.06], [3.493, 3.606, 17.867], [2.135, 5.279, 23.648], [4.343, 5.515, 18.739], [10.196, 3.382, 18.117], [4.506, 7.519, 18.349], [8.283, 0.774, 16.141], [7.369, 6.766, 14.62], [8.962, 5.492, 21.88], [3.727, 3.804, 14.735], [1.569, 2.664, 18.402], [9.917, 9.8, 15.016], [1.469, 7.04, 19.494], [3.266, 5.425, 21.94], [0.755, 3.637, 23.319], [3.36, 7.376, 14.201], [8.625, 8.792, 22.285], [10.139, 1.672, 23.607], [3.385, 7.407, 16.463], [10.313, 5.892, 19.7], [1.484, 7.93, 15.584], [7.622, 10.585, 22.283], [4.842, 2.106, 18.395], [10.159, 5.463, 23.66], [8.759, 1.774, 19.902], [5.639, 8.64, 21.502], [7.752, 7.164, 21.092], [5.151, 5.748, 20.733], [4.185, 7.015, 23.0], [4.55, 0.273, 22.187], [1.525, 5.206, 14.419], [2.737, 5.46, 19.92], [8.262, 3.364, 18.582], [5.87, 3.965, 18.773], [4.904, 1.756, 16.36], [0.931, 10.522, 23.213], [4.81, 5.909, 16.486], [1.376, 6.988, 13.905], [10.655, 8.738, 16.704], [3.27, 10.47, 12.535], [9.908, 9.016, 13.449], [7.044, 7.264, 17.814], [9.802, 2.54, 11.944], [2.894, 1.179, 14.658], [2.698, 1.168, 17.473], [9.065, 2.557, 15.368], [7.496, 3.03, 14.232], [2.951, 4.454, 13.323], [5.178, 10.541, 14.827], [3.219, 2.52, 15.989], [3.077, 1.907, 19.768], [4.701, 10.436, 18.962], [6.258, 2.917, 12.787], [7.14, 1.163, 14.494], [2.583, 2.767, 12.562], [10.225, 4.404, 15.925], [1.596, 6.119, 12.107], [1.47, 8.919, 18.029], [2.284, 6.326, 17.731]]}, "notes_on_the_results": {"known_limit": "Where our DFT code holds a lanthanide's 4f shell in the core, it uses pslibrary's PAW files with an added f projector. That projector was set by agreement with VASP, so a repeat in VASP isn't wholly independent. "}, "run_times": ["melt and quench of 2 cells with the learned potential PET-MAD, 64 runs (167 atoms): 2,032 to 8,424 s each on 4 vCPUs (AMD EPYC, Intel Xeon).", "r²SCAN relaxation in our DFT code, 128 runs (167 atoms): 123 to 1,285 s each on 16 vCPUs (AMD EPYC, Intel Xeon).", "HSE06 single point in our DFT code, 4 runs (167 atoms): 502 to 1,219 s each on 16 vCPUs (AMD EPYC, Intel Xeon)."]}